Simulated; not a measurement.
{"formula": "NiCu6Au12", "space_group": "R-3", "property": "relaxed structure and formation energy", "method": {"name": "r²SCAN", "program": "our DFT code", "known_error": "On magnetic metals in our tests, it missed measured formation enthalpies by 0.08 eV per atom and volumes by 2% on average. Its competing phases and elements may have used any of our builds. Put on one zero, their energies agreed within 0.13 meV per atom in nine of ten, but about one magnetic run in fifty ended in another state."}, "notes": ["A learned potential took the relaxation's first steps, and DFT finished it. No distortion of lower symmetry was looked for, except any that an order of spins or orbitals brings, so the crystal may be unstable against one.", "The values with spin–orbit coupling rest on a further run, with no atom moved and the spins started along c. All the others leave it out. In our tests on six compounds, our DFT code and VASP differed by 0.01 eV per atom on average in the coupling's effect on the formation energy.", "The hull is built from a list of measured and predicted phases of these elements, in the same method. Most of those were relaxed by a learned potential and then loosely by DFT, which in a few left the potential's cell as it was.", "In our tests the cohesive energies of 22 transition metals missed by 0.4 eV per atom on average, and a compound carries its elements' errors in proportion.", "The states at the Fermi level are averaged over about 0.1 eV.", "A label such as Au1 counts that element's sites, in the structure's order.", "The formation energy is relative to ferromagnetic fcc Ni, fcc Cu and fcc Au.", "Our list of phases has no other structure of this formula, so none was compared."], "caution": "Some of these results are doubtful; see the notes after them.", "structure": {"cell": {"a": 12.134, "c": 6.878}, "sites": [["Ni", "3a", 0, 0, 0], ["Cu", "18f", 0.0339, 0.2825, 0.3332], ["Au", "18f", 0.0093, 0.14, 0.6657], ["Au", "18f", 0.0675, 0.5597, 0.6711]], "relaxed_in": "r²SCAN", "before_relaxation": {"source": "a calculated one from the Alexandria database", "space_group": "R-3", "cell": {"a": 12.299, "c": 6.953}, "sites": [["Ni", "3a", 0, 0, 0], ["Cu", "18f", 0.0341, 0.2826, 0.3332], ["Au", "18f", 0.0097, 0.14, 0.6659], ["Au", "18f", 0.0675, 0.5599, 0.6708]]}}, "values": {"formation_energy_eV_per_atom": 0.002, "energy_above_hull_meV_per_atom": 46, "cohesive_energy_eV_per_atom": 3.63, "band_gap_eV": 0.0, "states_at_fermi_level_per_eV_per_atom": 0.33, "unenhanced_sommerfeld_coefficient_mJ_per_K2_per_mol_of_atoms": 0.78, "density_g_per_cm3": 15.92, "volume_Å3_per_atom": 15.39, "magnetic_order": "antiferromagnetic", "kind_of_order_is_decided_in_this_method": false, "net_moment_μB_per_formula_unit": 0.0, "formation_energy_with_spin_orbit_eV_per_atom": -0.011, "band_gap_with_spin_orbit_eV": 0.0, "states_at_fermi_level_with_spin_orbit_per_eV_per_atom": 0.34, "dimensions_of_bonding": 3, "is_polar": false, "nearest_neighbours_Å": {"Cu–Au": 2.69, "Au–Au": 2.74, "Ni–Au": 2.81}, "neighbours": {"Ni": "12 Au (6 at 2.81 and 6 at 2.83 Å) [cuboctahedron]", "Cu": "9 Au at 2.69 to 2.89 Å and 3 Cu (2 at 2.77 and 1 at 2.82 Å) [cuboctahedron]", "Au1": "4 Cu at 2.69 to 2.89 Å, 7 Au at 2.74 to 2.88 Å and 1 Ni at 2.83 Å [cuboctahedron]", "Au2": "6 Au at 2.74 to 2.88 Å, 5 Cu at 2.74 to 2.83 Å and 1 Ni at 2.81 Å [cuboctahedron]"}, "shortest_distances_of_other_pairs_Å": {"Ni–Cu": 3.97}, "lowest_mixture_of_other_formulas": [{"formula": "CuAu2", "space_group": "I4/mmm", "share_of_atoms": 0.947, "formation_energy_eV_per_atom": -0.046, "structure_is_from": "Alexandria"}, {"formula": "Ni", "share_of_atoms": 0.053}], "energy_above_that_mixture_meV_per_atom": 46}, "notes_on_the_results": {"notes": ["The magnetic order is undecided, since the lowest states are too close to rank with confidence. Only some starts reach its moments, and DFT often gives such a metal moments that the real one lacks, so this one's may not be real."]}, "run_times": {"relaxation_and_ground_state": ["The learned potential PET-OMat, first guess at the structure, which DFT may not use (19 atoms): 10 s on 4 vCPUs (AMD EPYC).", "Our DFT code, r²SCAN single point, 3 runs (19 atoms): from 42 s (108 k-points, light settings) to 56 s (32 k-points, spin-polarised) on 4 vCPUs (Intel Xeon), summing to 2.4 min.", "Our DFT code, r²SCAN single point, 9 runs: from 17 s (19 atoms, 160 k-points, light settings) to 3.4 min (38 atoms, 160 k-points, spin-polarised) on 16 vCPUs (Intel Xeon), summing to 10 min.", "Our DFT code, r²SCAN relaxation, 4 runs: from 42 s (19 atoms, 320 k-points, 4 steps) to 7.5 min (38 atoms, 160 k-points, spin-polarised, 4 steps) on 16 vCPUs (Intel Xeon), summing to 11 min.", "Our DFT code, r²SCAN single point (38 atoms, 80 k-points, spin-polarised, light settings): 8.0 min on 16 vCPUs (Intel Xeon).", "Our DFT code, r²SCAN single point with band energies, 2 runs (38 atoms, 160 k-points, bands at 113 k-points, spin-polarised): 6.7 to 7.8 min each on 16 vCPUs (Intel Xeon).", "Our DFT code, r²SCAN single point with density of states (38 atoms, 32 k-points, 256-point k-mesh for the density of states, spin-polarised): 5.5 min on 16 vCPUs (Intel Xeon).", "Our DFT code, r²SCAN+SOC single point with density of states (38 atoms, 32 k-points, 256-point k-mesh for the density of states): 22 min on 16 vCPUs (Intel Xeon).", "Together these used 19 vCPU-hours."]}}